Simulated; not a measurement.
{"formula": "Na2Cu2TeSe", "space_group": "P-6m2", "property": "refractive index and optical absorption", "method": {"name": "r²SCAN by independent particles, moved to HSE06's gap, without excitons, local fields, phonons or spin–orbit coupling", "program": "dft"}, "notes": ["Optical spectrum by independent particles, in the DFT code with r²SCAN, without excitons, local fields, phonons or spin–orbit coupling. Every transition is moved up by 0.61 eV, which makes the least direct gap 0.71 eV, as in HSE06. That is also its band gap.", "The remaining notes are on the crystal's structure and ground state.", "r²SCAN puts Cu's and Ag's filled d levels too high, so such a compound's gap is typically 0.6 to 1.1 eV too narrow, and can close."], "caution": "Some of these results are doubtful; see the notes after them.", "structure": {"cell": {"a": 4.261, "c": 8.367}, "sites": [["Na", "2g", 0, 0, 0.2383], ["Cu", "1c", "1/3", "2/3", 0], ["Cu", "1f", "2/3", "1/3", 0.5], ["Te", "1d", "1/3", "2/3", 0.5], ["Se", "1e", "2/3", "1/3", 0]], "relaxed_in": "r²SCAN", "starting_structure": "a calculated one from the Open Quantum Materials Database"}, "values": {"refractive_index_at_589_nm": null, "onset_of_direct_absorption_at_1_per_μm_eV": null}, "ground_state": {"method": "r²SCAN", "program": "dft", "energy_above_hull_meV_per_atom": 47, "magnetic_order": "none"}, "notes_on_the_results": {"notes": ["The unshifted direct gap is under 0.15 eV. The dipoles grow as one over that gap, and a shift doesn't shrink them, so the absorption near the edge can be far too high. So none of the figures in these notes is given as a value.", "The transition across r²SCAN's least direct gap, at Γ, is weak: its Kane energy 2|p|²/m is 0.47 eV, as a mean over polarisations (0.71 across c and 0.00 along c). That is summed over the 2 transitions within about 0.03 eV of the lowest. The first one at that point whose mean Kane energy is 1 eV or more lies 0.60 eV higher.", "Averaged over polarisations, absorption reaches 1 per μm (10⁴ cm⁻¹) at 0.71 eV, which is at the band gap of 0.71 eV, and 10 per μm at 2.54 eV. At 589 nm (2.10 eV) it is 6.0 per μm.", "Some polarisation reaches 1 per μm at 0.71 eV, but from 1.11 to 1.29 eV none does, and only at 3.40 eV do they all. So no spread is given. By axis, it is first reached at 0.71 eV across c and 3.40 eV along c. In between, the strongest absorption falls back to 0.71 per μm, at 1.26 eV.", "Up to 8 eV, the mean ε₂, smoothed by 0.1 eV, has 5 peaks, of which the lowest in energy and the most prominent are 0.91 at 0.8 eV, 9.9 at 4.3 eV, 9.7 at 5.1 eV and 6.9 at 6.8 eV.", "With the ions held, the mean permittivity is 7.18 in the static limit, for a long-wave index of 2.68 and a birefringence of 0.632. At 589 nm the mean refractive index is 2.67 (2.81 across c and 2.38 along c), with a birefringence of 0.430. That photon's energy lies above the direct gap, so the index there is the real part of a complex one, and can change fast with the wavelength. The mean index rises by 0.1845 from 656 to 486 nm, for an Abbe number of 9.1, which doesn't count, since the crystal absorbs at or near those wavelengths.", "Sunlight (AM1.5G) offers 60.3 mA/cm² above the band gap of 0.71 eV, of which a film 500 nm thick on a mirror, with no reflection at its front, absorbs 50.7. With only the radiative loss of a perfect absorber with that gap, the film's efficiency would be 20.0%.", "The shift exceeds the gap that it corrects, so the strength of the absorption near the edge is uncertain. If p, d or f levels of Te form a band edge, spin–orbit coupling mixes them, which can brighten a weak or forbidden transition, though not one that parity forbids, and can shrink the spread between polarisations."], "on_the_method": {"known_error": "Our tests don't cover a spectrum that fails its checks."}}, "run_times": {"this_property": ["HSE06 single point, 2 runs (6 atoms, 196 k-points): 8 to 19 s each on 16 vCPUs.", "HSE06 single point with band energies (6 atoms, 196 k-points, bands at 3 k-points): 18 s on 16 vCPUs (AMD EPYC).", "r²SCAN single point with independent-particle optics (6 atoms, 600 k-points, 70 bands, k·p interpolation between the k-points): 54 s on 4 vCPUs (Intel Xeon).", "r²SCAN single point with independent-particle optics (6 atoms, 600 k-points, 1 k-point for the optics, 9 empty bands): 29 s on 4 vCPUs (Intel Xeon).", "Together these used 18 vCPU-minutes."]}}